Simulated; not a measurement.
{"formula": "Ga2GeV12S24", "space_group": "Imm2", "property": "band gap", "method": {"name": "HSE06, without phonons or spin–orbit coupling", "program": "dft", "known_error": "In our tests on 44 magnetic insulators of 3d metals, HSE06 missed the measured gap, mostly an edge of absorption, by 0.7 eV on average, and was usually too wide."}, "notes": ["Whether the gap is direct is left open, since the calculated cell is nearly 3 copies of a smaller one, whose bands it folds together.", "HSE06 can open a false gap in a magnetic chalcogenide, pnictide or intermetallic compound of V, Cr, Fe, Co or Ni that is really a metal, or make a real gap far too wide: in one of our tests three times the measured one.", "The remaining notes are on the crystal's structure and ground state.", "r²SCAN can choose the wrong magnetic order, or give one to a crystal that really has none."], "caution": "Some of these results are doubtful; see the notes after them.", "values": {"band_gap_eV": 1.12, "gap_type": null, "least_direct_gap_eV": null}, "structure": {"cell": {"a": 6.88, "b": 20.606, "c": 9.751}, "sites": [["Ga", "4d", 0, 0.3342, -0.0002], ["Ge", "2a", 0, 0, 0.0006], ["V", "4c", 0.2149, 0, 0.6123], ["V", "4d", 0, 0.0716, 0.3893], ["V", "4d", 0, 0.262, 0.3933], ["V", "4d", 0, 0.4014, 0.3974], ["V", "8e", 0.2105, 0.3322, 0.6057], ["S", "4c", 0.253, 0, 0.3739], ["S", "4c", 0.2718, 0, 0.8709], ["S", "4d", 0, 0.0843, 0.6279], ["S", "4d", 0, 0.0901, 0.1314], ["S", "4d", 0, 0.2428, 0.1346], ["S", "4d", 0, 0.2463, 0.6266], ["S", "4d", 0, 0.4182, 0.6294], ["S", "4d", 0, 0.4228, 0.1412], ["S", "8e", 0.2304, 0.1675, 0.3621], ["S", "8e", 0.2434, 0.1671, 0.8711]], "relaxed_in": "r²SCAN", "starting_structure": "a calculated one from the Materials Project"}, "ground_state": {"method": "r²SCAN", "program": "dft", "energy_above_hull_meV_per_atom": 2, "band_gap_eV": 0.12, "magnetic_order": "ferrimagnetic", "kind_of_order_is_decided_in_this_method": false}, "notes_on_the_results": {"notes": ["HSE06's state is the lower of two that were found with the d or f orbitals filled differently, by 7 meV per atom.", "The moments change markedly in HSE06: one on V is 0.08 μB, against 0.94 μB in r²SCAN.", "The remaining notes are on the crystal's structure and ground state.", "The magnetic order is undecided, since the lowest states are too close to rank with confidence.", "Against the structure on which the magnetic orders were first compared, the lowest one's relaxation shifts atoms by up to 0.07 Å.", "Calculated moments can open a gap as narrow as this crystal's in one that is really a metal, as r²SCAN's do in TaSe₂, though a real gap may also be wider."]}, "run_times": {"this_property": ["HSE06 single point with band energies (39 atoms, 9 k-points, bands at 5 k-points, spin-polarised): 18 min on 32 vCPUs (AMD EPYC).", "PBEsol+U single point (39 atoms, 9 k-points, spin-polarised): 3.7 min on 4 vCPUs (AMD EPYC).", "PBEsol+U search for the lowest filling of the orbitals (39 atoms, 9 k-points, spin-polarised, light settings): 7.3 min on 16 vCPUs (AMD EPYC).", "PBEsol+U single point (39 atoms, 9 k-points, spin-polarised): 13 s on 16 vCPUs (AMD EPYC).", "HSE06 single point with band energies (39 atoms, 9 k-points, bands at 5 k-points, spin-polarised): 2.6 min on 32 vCPUs (AMD EPYC).", "Together these used 13 vCPU-hours."]}}